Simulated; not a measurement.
{"formula": "Ba3CaMg", "space_group": "Pm-3m", "property": "plasma frequency and Fermi velocity", "method": {"name": "r²SCAN", "program": "The DFT code and BoltzTraP2 26.3.1", "known_error": "In our tests on 28 metals, its plasma frequencies missed the measured ones by 13% in the median and were mostly too high, most of all in the magnets Fe and FeSn, at 1.7 and 2.6 times the measured."}, "notes": ["BoltzTraP2 interpolated the bands from 91 irreducible k-points. The sums over the Fermi surface are at 300 K, without spin–orbit coupling. The plasma frequency is Drude's, unscreened. All electrons are taken to have one mean free path λ, which isn't calculated. Correlations that make electrons heavier are left out.", "These are the figures of the magnetic order that is given, and can change much with that order."], "caution": "The crystal's structure or ground state is in some doubt; see the notes after the results.", "values": {"plasma_frequency_eV": 1.61, "rms_fermi_velocity_1e5_m_per_s": 2.4, "resistivity_times_mean_free_path_1e-16_ohm_m2": 49.7}, "structure": {"cell": {"a": 9.195}, "sites": [["Ba", "1a", 0, 0, 0], ["Ba", "8g", 0.2716, 0.2716, 0.2716], ["Ca", "3d", 0.5, 0, 0], ["Mg", "3c", 0, 0.5, 0.5]], "relaxed_in": "r²SCAN", "starting_structure": "a calculated one from the Alexandria database"}, "ground_state": {"method": "r²SCAN", "program": "dft", "energy_above_hull_meV_per_atom": 75, "magnetic_order": "ferromagnetic"}, "notes_on_the_results": {"notes": ["The mean plasma frequency is 1.33 eV for the majority spin and 0.91 eV for the minority spin, which add in squares. In these sums the two spins have 0.55 and 0.34 states per eV and atom, with root-mean-square velocities of 2.51 and 2.21 × 10⁵ m/s. With one relaxation time, the current's spin polarisation is 36%, in favour of the majority spin.", "The remaining notes are on the crystal's structure and ground state.", "DFT often gives a metal weak moments that the real one lacks, so this one's may not be real."]}, "run_times": {"this_property": ["r²SCAN single point with band energies, 7 runs (15 atoms, 128 k-points, spin-polarised): from 44 s (bands at 10 k-points) to 4.0 min (bands at 320 k-points) on 16 vCPUs (Intel Xeon), summing to 15 min.", "BoltzTraP2, band interpolation and Boltzmann transport, 4 runs (15 atoms): from 2 s (24 bands, 10 irreducible k-points) to 5 s (28 bands, 91 irreducible k-points) on 4 vCPUs (Intel Xeon), summing to 13 s.", "Together these used 3.9 vCPU-hours."]}}